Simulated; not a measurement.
{"formula": "Ba2MgAl2As4", "space_group": "C2/m", "property": "surface energy and band edges", "of": {"face": "(2 0 -1)", "termination": "half a plane of Mg, with As at 1.49 Å beneath it as cut"}, "method": {"name": "r²SCAN+rVV10 on a slab, with HSE06 for the band edges that are marked so", "program": "dft", "known_error": "In our tests on ten faces, ionisation energies were on average 0.4 eV off in HSE06 and 0.8 in r²SCAN, and up to 1.1 and 1.7 too low (MgO), and seven faces' affinities 0.3 and 0.4 eV off on average, and up to 0.9 and 1.2; the surface energy is untested."}, "notes": ["The cut leaves half of one plane on each side, and a face that ends in a whole plane can have very different values.", "The slab is bare and stoichiometric. A learned potential (PET-OMat) chose its cut and starting positions, from which r²SCAN+rVV10 relaxed it, with its middle held. A reconstruction may have been missed."], "caution": "The crystal's structure or ground state is in some doubt; see the notes after the results.", "structure": {"cell": {"a": 15.778, "b": 4.043, "c": 7.562, "beta": 108.73}, "sites": [["Ba", "4i", 0.1215, 0, 0.5399], ["Mg", "2a", 0, 0, 0], ["Al", "4i", 0.3308, 0, 0.0161], ["As", "4i", 0.2133, 0, 0.1894], ["As", "4i", 0.4796, 0, 0.2329]], "relaxed_in": "r²SCAN+rVV10", "starting_structure": "a calculated one from the Alexandria database", "slab": {"atoms": 54, "thickness_A": 18.8, "surface_cell": {"a": 8.09, "b": 9.23, "gamma": 77.4}}}, "values": {"surface_energy_J_per_m2": 0.57, "ionisation_energy_eV": 3.47, "electron_affinity_eV": 2.88, "ionisation_energy_hse06_eV": 3.57, "electron_affinity_hse06_eV": 2.74, "gap_at_face_eV": 0.59, "tensile_surface_stress_averaged_over_directions_N_per_m": 0.0, "outer_atoms_move_out_from_slab_middle_A": {"Mg": -0.73}}, "ground_state": {"method": "r²SCAN+rVV10", "program": "dft", "energy_above_hull_meV_per_atom": 47, "magnetic_order": "none"}, "notes_on_the_results": {"notes": ["The cut breaks 5.5 Ba–As (3.40 Å) and 5.5 Mg–As (2.77 Å) bonds per nm², besides 2.7 Mg–As (3.21 Å) contacts, for the two new faces together.", "The remaining notes are on the crystal's structure and ground state.", "At its size, the gap in r²SCAN+rVV10 is typically 20 to 40% too narrow, by our tests, and can be under half the real one."]}, "run_times": {"this_property": ["The learned potential PET-OMat, first guess at the structure, which DFT may not use (9 atoms): 7 s on 4 vCPUs (Intel Xeon).", "The learned potential PET-OMat, screening and relaxations of candidate slabs, 3 runs (at most 128 atoms): from 37 s (1 face) to 3.9 min (14 faces) on 16 vCPUs, summing to 5.4 min.", "r²SCAN+rVV10 relaxation in a fixed cell, 6 runs (cell with vacuum): from 16 s (18 atoms, 18 k-points, 6 steps) to 45 s (54 atoms, 9 k-points, 4 steps) on 16 vCPUs (AMD EPYC), summing to 2.8 min.", "r²SCAN+rVV10 single point, 10 runs: from 9 s (18 atoms, 80 k-points) to 66 s (54 atoms, 16 k-points, cell with vacuum) on 16 vCPUs, summing to 4.1 min.", "r²SCAN+rVV10 single point, 2 runs: 20 s (9 atoms, 140 k-points) and 46 s (18 atoms, 8 k-points, cell with vacuum) on 4 vCPUs (Intel Xeon).", "r²SCAN+rVV10 single point with band energies, 3 runs (cell with vacuum): from 41 s (27 atoms, 28 k-points, bands at 32 k-points) to 86 s (54 atoms, 16 k-points, bands at 20 k-points) on 16 vCPUs (AMD EPYC), summing to 3.5 min.", "r²SCAN+rVV10 single point with band energies (9 atoms, 80 k-points, bands at 1 k-point): 9 s on 4 vCPUs (Intel Xeon).", "HSE06 single point with band energies (9 atoms, 80 k-points, bands at 5 k-points): 24 s on 16 vCPUs (AMD EPYC).", "HSE06 single point, 3 runs (cell with vacuum): from 28 s (18 atoms, 8 k-points) to 61 s (36 atoms, 4 k-points) on 16 vCPUs (AMD EPYC), summing to 2.4 min.", "Together these used 5.0 vCPU-hours.", "These runs were for 3 cuts of its faces together."]}}